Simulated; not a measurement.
{"formula": "Y3BiO7", "space_group": "P-1", "property": "surface energy and band edges", "of": {"face": "(0 1 0)", "terminations": ["3 O, with Y at 0.67 Å beneath it as cut", "O, with O at 1.41 Å and 2 O at 1.57 Å beneath it as cut"]}, "method": {"name": "r²SCAN on a slab, with HSE06 for the band edges that are marked so", "program": "dft", "known_error": "In our tests on ten faces, ionisation energies were on average 0.4 eV off in HSE06 and 0.8 in r²SCAN, and up to 1.1 and 1.7 too low (MgO), and seven faces' affinities 0.3 and 0.4 eV off on average, and up to 0.9 and 1.2; the surface energy is untested."}, "notes": ["The band edges are the crystal's own, and leave out the face's states in the gap, which either side may hold.", "The cut parts a slightly buckled plane of atoms, and a face that ends in the whole plane can have very different values.", "The cut breaks 16.1 Y–O (2.20 to 2.81 Å) and 2.0 Bi–O (2.15 Å) bonds per nm², for the two new faces together.", "The slab's two sides differ, so its energy and stress are their means, and any pair of numbers is in the order of the terminations.", "The slab is bare and stoichiometric. A learned potential (PET-OMat) chose its cut and starting positions, from which r²SCAN relaxed it, with its middle held. A reconstruction may have been missed.", "The remaining notes are on the crystal's structure and ground state.", "The gap in r²SCAN is typically 20 to 30% too narrow, by our tests."], "caution": "Some of these results are doubtful; see the notes after them.", "values": {"mean_surface_energy_J_per_m2": 1.04, "ionisation_energy_eV": [6.33, 6.31], "electron_affinity_eV": [4.23, 4.21], "ionisation_energy_hse06_eV": [7.05, 6.95], "electron_affinity_hse06_eV": [4.0, 3.9], "filled_surface_states_above_valence_top_eV": 0.41, "empty_surface_states_below_conduction_bottom_eV": 0.87, "mean_tensile_surface_stress_averaged_over_directions_N_per_m": 2.0, "outer_atoms_move_out_from_slab_middle_A": [{"O": {"least": -0.39, "greatest": 0.0}}, {"O": -1.01}]}, "structure": {"cell": {"a": 6.497, "b": 6.488, "c": 7.643, "alpha": 73.1, "beta": 89.69, "gamma": 81.3}, "sites": [["Y", "2i", 0.2651, 0.4768, 0.3869], ["Y", "2i", 0.271, 0.4629, 0.8827], ["Y", "2i", 0.462, 0.9944, 0.2516], ["Bi", "1a", 0, 0, 0], ["Bi", "1b", 0, 0, 0.5], ["O", "2i", 0.0672, 0.6517, 0.6206], ["O", "2i", 0.0741, 0.6708, 0.0366], ["O", "2i", 0.1209, 0.9013, 0.2754], ["O", "2i", 0.2964, 0.0712, 0.5145], ["O", "2i", 0.2996, 0.0759, 0.9517], ["O", "2i", 0.4436, 0.3515, 0.1671], ["O", "2i", 0.4545, 0.3624, 0.6555]], "relaxed_in": "r²SCAN", "starting_structure": "a guess, made by putting other elements into another crystal's structure, and relaxing or resizing it with learned potentials", "slab": {"atoms": 66, "thickness_A": 18.4, "surface_cell": {"a": 6.5, "b": 7.64, "gamma": 90.3}}}, "ground_state": {"method": "r²SCAN", "program": "dft", "energy_above_hull_meV_per_atom": 0, "magnetic_order": "none"}, "notes_on_the_results": {"notes": ["Relaxing forms new Bi–O bonds of 2.22 Å in place of severed ones.", "It moves O atoms by up to 2.0 Å, so the values are of a face that has rearranged, and may no longer end as it was cut.", "The values leave out spin–orbit coupling, which takes the crystal's gap from 2.09 to 2.13 eV, and can move both band edges.", "The remaining notes are on the crystal's structure and ground state.", "Learned potentials relaxed some other structures of this formula and put them higher, and DFT didn't calculate them, so one may still be lower."]}, "run_times": {"this_property": ["The learned potential PET-OMat, first guess at the structure, which DFT may not use (22 atoms): 9 s on 4 vCPUs (Intel Xeon).", "The learned potential PET-OMat, screening and relaxations of candidate slabs, 4 runs: from 3.1 min (at most 128 atoms, 1 face) to 9.1 min (at most 128 atoms, 15 faces) on 16 vCPUs (AMD EPYC), summing to 22 min.", "r²SCAN relaxation in a fixed cell, 6 runs (cell with vacuum): from 17 s (44 atoms, 9 k-points, 5 steps) to 2.4 min (132 atoms, 6 k-points, 6 steps) on 16 vCPUs, summing to 7.7 min.", "r²SCAN single point, 24 runs: from 6 s (22 atoms, 64 k-points) to 5.5 min (66 atoms, 72 k-points, cell with vacuum) on 16 vCPUs, summing to 29 min.", "r²SCAN single point with band energies, 3 runs (cell with vacuum): from 66 s (66 atoms, 20 k-points, bands at 20 k-points) to 4.5 min (132 atoms, 9 k-points, bands at 17 k-points) on 16 vCPUs, summing to 8.1 min.", "r²SCAN single point with band energies, 2 runs (22 atoms, bands at 1 k-point): 11 s (24 k-points) and 12 s (36 k-points) on 4 vCPUs (AMD EPYC).", "HSE06 single point with band energies (22 atoms, 36 k-points, bands at 1 k-point): 32 s on 16 vCPUs (AMD EPYC).", "HSE06 single point, 3 runs (cell with vacuum): from 68 s (88 atoms, 2 k-points) to 3.2 min (88 atoms, 4 k-points) on 16 vCPUs, summing to 5.5 min.", "Together these used 19 vCPU-hours.", "These runs were for 5 cuts of its faces together."]}}